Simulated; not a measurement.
{"formula": "NaClO3", "space_group": "P2_13", "property": "the elastic constants, and the bulk, shear and Young's moduli", "method": {"name": "small strains, starting from the crystal as relaxed in vdW-DF-cx", "program": "VASP 6.6.1", "run_in": "vdW-DF-cx", "as_run": ["VASP strained the relaxed crystal, in vdW-DF-cx."], "in_general": "The cell is strained slightly along each independent direction, its atoms are relaxed, and the elastic constants are read from the stresses, in the ground state's own method and magnetic order. The moduli are Hill's means for a dense polycrystal at 0 K. They say how a perfect crystal gives at first, and nothing of when it yields or breaks. Our DFT code, VASP or ABINIT gives the forces and stresses, and our own scripts fit the constants to them. Outside our DFT code they also relax the atoms, and they correct VASP's stress for its cutoff."}, "notes": ["VASP strained the relaxed crystal, in vdW-DF-cx."], "structure": {"cell": {"a": 6.617}, "sites": [["Na", "4a", 0.0677, 0.0677, 0.0677], ["Cl", "4a", 0.4164, 0.4164, 0.4164], ["O", "12b", 0.0028, 0.1983, 0.4061]], "relaxed_in": "vdW-DF-cx", "starting_structure": "a measured one from the Crystallography Open Database"}, "values": {"bulk_modulus_in_GPa": 25, "shear_modulus_in_GPa": 14, "Young's_modulus_in_GPa": 35}, "notes_on_the_results": {"notes": ["Elastic constants in GPa (atoms relaxed under strains of about 1%): C₁₁ = 49.2, C₁₂ = 12.3, C₄₄ = 11.7.", "A polycrystal, by Hill's mean: bulk modulus 24.6 GPa, shear modulus 14.0 GPa, Young's modulus 35.3 GPa, Poisson's ratio 0.26."]}, "run_times": {"this_calculation": ["The learned potential PET-OMat, finite-difference Hessian to precondition DFT's relaxation, 3 runs (20 atoms): 10 to 14 s each on 4 vCPUs (Intel Xeon), summing to 38 s.", "VASP, vdW-DF-cx relaxation in a fixed cell for the elastic constants, 3 runs (20 atoms, 54 k-points): from 67 s (2 steps) to 3.4 min (4 steps) on 32 vCPUs, summing to 6.8 min.", "Together these used 3.7 vCPU-hours."]}}